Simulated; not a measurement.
{"formula": "ZnGeSe2", "space_group": "R3m", "property": "spin–orbit splittings at the band edges", "method": {"name": "r²SCAN with spin–orbit coupling", "program": "dft", "known_error": "In our tests on 11 semiconductors with no atom heavier than tellurium, r²SCAN's split-off energies were typically 5% under the measured ones (in Carrier and Wei, arXiv:cond-mat/0403409), while its gaps are usually too narrow, and its spin splittings have had only one test against measurement (Sakano et al., arXiv:1205.3005)."}, "notes": ["The bands, and so the gap, were made self-consistent with spin–orbit coupling, with no atom moved.", "Coordinates of k are in the reciprocal axes of the conventional cell.", "The remaining notes are on the crystal's structure and ground state.", "The gap in r²SCAN+rVV10 is typically 20 to 30% too narrow, by our tests."], "values": {"r²SCAN_gap_without_the_coupling_eV": 1.3, "r²SCAN_gap_with_the_coupling_eV": 1.24, "valence_top_at": "near k = (0.05, 0.06, 1.48)", "conduction_bottom_at": "zone-boundary point k = (0, 0.5, 1)", "valence_spin_splitting_meV": 87, "conduction_spin_splitting_meV": 0, "conduction_spin_splitting_coefficient_α_eV_Å": 0.15}, "structure": {"cell": {"a": 3.924, "c": 21.27}, "sites": [["Zn", "3a", 0, 0, 0], ["Ge", "3a", 0, 0, 0.1532], ["Se", "3a", 0, 0, 0.3745], ["Se", "3a", 0, 0, 0.8827]], "relaxed_in": "r²SCAN+rVV10", "starting_structure": "a calculated one from the Alexandria database"}, "ground_state": {"method": "r²SCAN+rVV10", "program": "dft", "energy_above_hull_meV_per_atom": 102, "magnetic_order": "none"}, "notes_on_the_results": {"notes": ["Without the coupling, neither edge is a threefold level that lies clear of the other bands, so no split-off energy is given.", "Spins at the valence edge: the band's two branches lie 87 meV apart. The edge lies 0.167 Å⁻¹ from the zone-boundary point k = (0, 0, 1.5), where time reversal makes them meet, and 154 meV higher than the band there. That is more than the splitting, so the edge has been moved by something else, and no linear coefficient describes it. Close to that point the band's branches part by 2αk, with α of 0.50 eV Å across [0 0 1] and next to nothing along it, which doesn't count as the edge's.", "Spins at the conduction edge: the band's two branches lie within 1 meV of each other. Near the zone-boundary point k = (0, 0.5, 1) they part by 2αk, with a linear coefficient α of 0.15 eV Å along [1 0 0], 0.07 roughly along [1 2 0], and next to nothing at right angles to both. The spins mix Rashba's pattern with Dresselhaus's. Their component along any one axis makes up at most 81% of their squared length, with each direction of k weighted by its splitting squared. Rashba's pattern makes up 67% of the spins' squared length, with the same weights."]}, "run_times": {"this_property": ["r²SCAN single point, 2 runs (4 atoms): 6 s (108 k-points) and 10 s (400 k-points) on 4 vCPUs (AMD EPYC).", "r²SCAN single point with band energies, 3 runs (4 atoms, 108 k-points): from 5 s (bands at 23 k-points) to 10 s (bands at 81 k-points) on 4 vCPUs (AMD EPYC), summing to 21 s.", "r²SCAN+SOC single point with band energies (4 atoms, 108 k-points, with a search for the band edges over many further k-points): 10 s on 16 vCPUs (AMD EPYC).", "Together these used 5.1 vCPU-minutes."]}}